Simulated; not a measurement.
{"formula": "LaRhSn2", "space_group": "Cmcm", "property": "Bader charges", "method": {"name": "r²SCAN, with Bader's analysis of the density", "program": "our DFT code", "known_error": "In our tests on over 100 crystals, our DFT code's and VASP's mean charges of an element differed by 0.01 e in the median, and by about 0.3 e at most, in perchlorates, where our DFT code's match a calculation with all the electrons."}, "notes": ["Sites are numbered by element in the order of the structure's list, and are given only where an element's atoms differ by 0.05 e or more.", "A Bader charge is not an oxidation state: in a salt it's usually smaller, and in an alloy it also counts how the atoms share the space.", "Our own script averages the atoms' charges, and gives any maximum of the density on a bond between two like atoms of a non-metal or metalloid to those atoms.", "Electrons between the atoms, as in an electride, count as an atom's unless the density has a maximum there.", "The values leave out spin–orbit coupling."], "values": {"mean_charges_e": {"La": 1.54, "Rh": -1.15, "Sn": -0.19}, "charges_of_unlike_sites_e": {"Sn1": -0.58, "Sn2": 0.19}, "mean_basin_volumes_Å3": {"La": 24.2, "Rh": 22.9, "Sn": 26.3}}, "structure": {"cell": {"a": 4.588, "b": 18.796, "c": 4.623}, "sites": [["La", "4c", 0, 0.1118, 0.25], ["Rh", "4c", 0, 0.3201, 0.25], ["Sn", "4c", 0, 0.4556, 0.25], ["Sn", "4c", 0, 0.7492, 0.25]], "relaxed_in": "r²SCAN", "starting_structure": "a calculated one from the Materials Project"}, "ground_state": {"method": "r²SCAN", "program": "our DFT code", "energy_above_hull_meV_per_atom": 0, "magnetic_order": "none"}, "run_times": {"this_property": ["Our DFT code, r²SCAN single point with Bader charges (8 atoms, 540 k-points): 21 s on 4 vCPUs (AMD EPYC)."]}}